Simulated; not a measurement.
{"formula": "AgIO3", "space_group": "Pca2_1", "property": "relaxed structure and ground state", "method": {"name": "SCAN", "program": "VASP 6.6.1", "in_general": "The crystal is relaxed with density functional theory in VASP, a plane-wave PAW code, using SCAN, a meta-GGA functional, with spin. DFT starts from a learned potential's guess (PET-MAD or PET-OMat) where that lies near the starting structure, and from the starting structure too where the guess goes far. A few collinear magnetic orders are tried wherever a moment survives, and the relaxation keeps the starting symmetry unless such an order lowers it. All this is at 0 K, for perfectly ordered crystals, without zero-point energy, spin–orbit coupling, a Hubbard U or long-range dispersion forces. VASP gives the energies, forces and stresses, and our own optimiser moves the atoms and the cell, with the stress corrected for the finite cutoff."}, "structure": {"cell": {"a": 15.088, "b": 7.479, "c": 5.466}, "sites": [["Ag", "4a", 0.2107, 0.0994, -0.0277], ["Ag", "4a", 0.2108, 0.6005, 0], ["I", "4a", 0.082, 0.8495, 0.5151], ["I", "4a", 0.0816, 0.3494, 0.4494], ["O", "4a", 0.0877, 0.1766, 0.2131], ["O", "4a", 0.0849, 0.5432, 0.2464], ["O", "4a", 0.0873, 0.0433, 0.7176], ["O", "4a", 0.0902, 0.6767, 0.7506], ["O", "4a", 0.1971, 0.8501, 0.4098], ["O", "4a", 0.1974, 0.3503, 0.5467]], "relaxed_in": "SCAN", "starting_structure": "a calculated one from the Materials Project", "before_relaxation": {"space_group": "Pca2_1", "cell": {"a": 15.531, "b": 7.364, "c": 5.798}, "sites": [["Ag", "4a", 0.2039, 0.096, 0], ["Ag", "4a", 0.2084, 0.6339, 0.0308], ["I", "4a", 0.0837, 0.8596, 0.5249], ["I", "4a", 0.0894, 0.3648, 0.4359], ["O", "4a", 0.0824, 0.1827, 0.216], ["O", "4a", 0.0825, 0.5629, 0.2411], ["O", "4a", 0.0895, 0.0592, 0.7165], ["O", "4a", 0.0985, 0.6749, 0.7354], ["O", "4a", 0.1958, 0.867, 0.4099], ["O", "4a", 0.2065, 0.3626, 0.4809]]}}, "values": {"volume_Å3_per_atom": 15.42, "density_g_per_cm3": 6.09, "formation_energy_eV_per_atom": -0.366, "band_gap_eV": 2.63, "least_direct_gap_eV": 2.65, "magnetic_order": "none"}, "measured": ["Measured at an unlisted temperature: a = 15.170 Å, b = 7.265 Å and c = 5.786 Å (Masse and Guitel, Journal of Solid State Chemistry, 1980; COD 1509389). The relaxed volume is 3.3% smaller. In the measured cell, the relaxed fractional coordinates put the farthest atom 0.89 Å from its measured place. One Ag atom's 7 nearest O in the measured crystal lie at a mean of 2.59 Å, and in the relaxed one the same atoms lie at a mean of 2.78 Å. Either the calculation or the measurement may be at fault, since published coordinates are often much less sure than the cell."], "notes_on_the_results": {"notes": ["Relaxed AgIO₃: space group Pca2_1, which is within 0.1 Å of space group Pbca, 40 atoms in the primitive cell, 15.42 Å³ per atom, 6.09 g/cm³", "Neighbours: Ag1 has 6 O (4 at 2.35 to 2.37 and 2 at 3.00 to 3.04 Å) and 2 Ag at 2.98 Å [2 more O at 3.36 to 3.41 Å]. Ag2 has 5 O (4 at 2.34 to 2.38 and 1 at 2.92 Å) and 2 Ag at 2.98 Å [1 more O at 3.11 Å]. I1 and I2 have 3 O at 1.83 Å [IO₃ trigonal pyramid]. O1, O2, O3 and O4 have 1 I at 1.83 Å and 1 Ag at 2.34 to 2.37 Å (I–O–Ag 121 to 129°). O5 and O6 have 1 I at 1.83 Å and 3 Ag (2 at 2.34 to 2.38 and 1 at 2.92 to 3.00 Å).", "The strongest bonds, judged by their lengths, form layers, and the shortest contact between those is I–O at 2.79 Å.", "DFT ends in this structure both from the starting structure and from a learned potential's guess.", "Formation energy: −0.366 eV per atom, from fcc Ag (space group Fm-3m), solid I₂ (space group Cmce) and O₂ molecules.", "Magnetism: no moments survive from a start with parallel spins.", "Band gap (SCAN): 2.63 eV, indirect, from a point near k = (0, 0.25, 0) to Γ. At their nearest, the two edges' k-points lie 0.21 Å⁻¹ apart. The least direct gap is 2.65 eV, at Γ. Here k is in the reciprocal axes of the conventional cell."]}, "run_times": {"this_calculation": ["The learned potential PET-MAD, first guess at the structure, which DFT may not use (40 atoms): 17 s on 4 vCPUs (AMD EPYC).", "VASP, SCAN single point, 2 runs (40 atoms, 8 k-points, spin-polarised, light settings): 7.8 to 8.2 min each on 16 vCPUs (Intel Xeon).", "The learned potential PET-OMat, finite-difference Hessian to precondition DFT's relaxation, 4 runs (40 atoms): 14 to 17 s each on 4 vCPUs, summing to 64 s.", "VASP, SCAN relaxation, 4 runs (40 atoms): from 38 min (32 k-points, 3 steps) to 1.8 h (8 k-points, 20 steps) on 16 vCPUs, summing to 4.4 h.", "VASP, SCAN single point with band energies (40 atoms, 18 k-points, bands at 47 k-points): 31 min on 16 vCPUs (AMD EPYC).", "Together these used 83 vCPU-hours."]}}